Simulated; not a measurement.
{"material": "amorphous Zn₀.₉Hf₀.₁O₁.₁ on GaN", "family": "amorphous insulators on GaN and silicon carbide", "design": {"channel": "GaN", "host": "Zn", "guest": "Hf", "share": 0.1, "nitrogen": 0}, "what": "one periodic stack of amorphous Zn₀.₉Hf₀.₁O₁.₁ and GaN(0001), with two interfaces", "formula": "Ga120Hf7Zn60H18N120O83", "method": "Quenched from the melt with the learned potential PET-MAD, and partly relaxed in r²SCAN with the channel's inner planes held. The barriers use this stack's line-up, HSE06 edges for the channel, and dielectric-dependent PBE0 edges for the vibrating glass. The channel is two mirrored halves, whose backs are capped with hydrogen and face each other across a gap.", "check_against_measurements": {"summary": "Barriers for holes were compared with 18 photoemission values from three groups, mostly of simple oxides on GaN. A change of insulator within one group's values was 0.63 eV off, against 1.03 eV for predicting no change, but among the metal oxides alone it was hardly better than predicting no change. Barriers for electrons failed the same check (1.6 eV off, no better than no change), and oxynitrides, the interface's own dipole and the other properties are unchecked.", "properties": {"barrier for holes": {"bar": "missed, with an error in a change of 0.63 eV, where 0.5 was allowed and predicting no change gives 1.03", "least_change_taken_as_resolved": "0.65 eV"}}, "failed": {"barrier for electrons": "an error in a change of 1.63 eV, against a bar of 0.50 and 1.60 for predicting no change"}}, "known_limit": "Against 12 measured cases on GaN and SiC, ten of this method's conduction edges were within about 0.8 eV, as often high as low. MgO's was about 3 eV too low, and that of an oxide of Al and Ti 1.5 eV too high. So a change in the barrier for electrons between insulators was no better than predicting none.", "caveats": ["By our own rule, a cell is partly crystallised if its cations' strongest Bragg peak is over half a perfect crystal's. Glassy ones have 0.15 to 0.4 of it, and some lie between.", "The hybrid's gaps of these glasses can miss those of real films by about 2 eV either way. Silica's is 9.9 eV against a measured 8.9 (Afanas'ev and Stesmans, 2000), and MgO's barriers on GaN are 2.3 eV for holes and 0.1 for electrons, against a measured 1.2 and 2.8 (Supardan and colleagues, 2019)."], "against_photoemission": "This very pair wasn't compared. In the check's ZnO on GaN, the barrier for holes is 0.71 eV below one group's measured value. This design may miss by another amount.", "quench_ps": 14.7, "partly_crystallised": false, "strongest_bragg_peak_of_the_cations": 0.333, "barriers_ev": {"electrons": -0.013, "holes": 0.238}, "r2scan_gap_at_one_k_point_ev": 1.846, "largest_force_left_ev_angstrom": 0.112, "structure_from_learned_potential": {"lattice_angstrom": [[9.567, 5.524, 0.0], [-9.567, 5.524, 0.0], [0.0, 0.0, 49.016]], "sites_fractional": [["Ga", 0.0025, 0.5041, 0.5712], ["Ga", 0.1702, 0.8372, 0.5736], ["Ga", 0.003, 0.0015, 0.5722], ["Ga", 0.1702, 0.3359, 0.5736], ["Ga", 0.3346, 0.6664, 0.5727], ["Ga", 0.3352, 0.1665, 0.5736], ["Ga", 0.5013, 0.5016, 0.5727], ["Ga", 0.6668, 0.8358, 0.5705], ["Ga", 0.4986, 0.0, 0.5715], ["Ga", 0.6673, 0.3359, 0.5701], ["Ga", 0.835, 0.6704, 0.5717], ["Ga", 0.8356, 0.1695, 0.5698], ["N", 0.1698, 0.6708, 0.5597], ["N", 0.3333, 0.0016, 0.5593], ["N", 0.1693, 0.1693, 0.5602], ["N", 0.3343, 0.5004, 0.5597], ["N", 0.4988, 0.8335, 0.5588], ["N", 0.4983, 0.3338, 0.5593], ["N", 0.6675, 0.6679, 0.5591], ["N", 0.8367, 0.0016, 0.5588], ["N", 0.6665, 0.167, 0.5586], ["N", 0.8357, 0.5038, 0.5588], ["N", 0.0034, 0.8355, 0.5596], ["N", 0.005, 0.3374, 0.5593], ["Ga", 0.1676, 0.6679, 0.5196], ["Ga", 0.3329, 0.0002, 0.5195], ["Ga", 0.1674, 0.1674, 0.5199], ["Ga", 0.3334, 0.4999, 0.5197], ["Ga", 0.4994, 0.8331, 0.5191], ["Ga", 0.4989, 0.3332, 0.5194], ["Ga", 0.6666, 0.6663, 0.5192], ["Ga", 0.8341, 0.9999, 0.519], ["Ga", 0.6662, 0.1663, 0.5189], ["Ga", 0.8339, 0.5008, 0.519], ["Ga", 0.0009, 0.8337, 0.5196], ["Ga", 0.0016, 0.3343, 0.5193], ["N", 0.0, 0.5, 0.5064], ["N", 0.1667, 0.8333, 0.5064], ["N", 0.0, 0.0, 0.5064], ["N", 0.1667, 0.3333, 0.5064], ["N", 0.3333, 0.6667, 0.5064], ["N", 0.3333, 0.1667, 0.5064], ["N", 0.5, 0.5, 0.5064], ["N", 0.6667, 0.8333, 0.5064], ["N", 0.5, 0.0, 0.5064], ["N", 0.6667, 0.3333, 0.5064], ["N", 0.8333, 0.6667, 0.5064], ["N", 0.8333, 0.1667, 0.5064], ["Ga", 0.0, 0.5, 0.4664], ["Ga", 0.1667, 0.8333, 0.4664], ["Ga", 0.0, 0.0, 0.4664], ["Ga", 0.1667, 0.3333, 0.4664], ["Ga", 0.3333, 0.6667, 0.4664], ["Ga", 0.3333, 0.1667, 0.4664], ["Ga", 0.5, 0.5, 0.4664], ["Ga", 0.6667, 0.8333, 0.4664], ["Ga", 0.5, 0.0, 0.4664], ["Ga", 0.6667, 0.3333, 0.4664], ["Ga", 0.8333, 0.6667, 0.4664], ["Ga", 0.8333, 0.1667, 0.4664], ["N", 0.1667, 0.6667, 0.4534], ["N", 0.3333, 1.0, 0.4534], ["N", 0.1667, 0.1667, 0.4534], ["N", 0.3333, 0.5, 0.4534], ["N", 0.5, 0.8333, 0.4534], ["N", 0.5, 0.3333, 0.4534], ["N", 0.6667, 0.6667, 0.4534], ["N", 0.8333, 1.0, 0.4534], ["N", 0.6667, 0.1667, 0.4534], ["N", 0.8333, 0.5, 0.4534], ["N", 0.0, 0.8333, 0.4534], ["N", 1.0, 0.3333, 0.4534], ["Ga", 0.1667, 0.6667, 0.4135], ["Ga", 0.3333, 1.0, 0.4135], ["Ga", 0.1667, 0.1667, 0.4135], ["Ga", 0.3333, 0.5, 0.4135], ["Ga", 0.5, 0.8333, 0.4135], ["Ga", 0.5, 0.3333, 0.4135], ["Ga", 0.6667, 0.6667, 0.4135], ["Ga", 0.8333, 1.0, 0.4135], ["Ga", 0.6667, 0.1667, 0.4135], ["Ga", 0.8333, 0.5, 0.4135], ["Ga", 0.0, 0.8333, 0.4135], ["Ga", 1.0, 0.3333, 0.4135], ["N", 0.0, 0.5, 0.4004], ["N", 0.1667, 0.8333, 0.4004], ["N", 0.0, 0.0, 0.4004], ["N", 0.1667, 0.3333, 0.4004], ["N", 0.3333, 0.6667, 0.4004], ["N", 0.3333, 0.1667, 0.4004], ["N", 0.5, 0.5, 0.4004], ["N", 0.6667, 0.8333, 0.4004], ["N", 0.5, 0.0, 0.4004], ["N", 0.6667, 0.3333, 0.4004], ["N", 0.8333, 0.6667, 0.4004], ["N", 0.8333, 0.1667, 0.4004], ["Ga", 0.0, 0.5, 0.3605], ["Ga", 0.1667, 0.8333, 0.3605], ["Ga", 0.0, 0.0, 0.3605], ["Ga", 0.1667, 0.3333, 0.3605], ["Ga", 0.3333, 0.6667, 0.3605], ["Ga", 0.3333, 0.1667, 0.3605], ["Ga", 0.5, 0.5, 0.3605], ["Ga", 0.6667, 0.8333, 0.3605], ["Ga", 0.5, 0.0, 0.3605], ["Ga", 0.6667, 0.3333, 0.3605], ["Ga", 0.8333, 0.6667, 0.3605], ["Ga", 0.8333, 0.1667, 0.3605], ["N", 0.1667, 0.6667, 0.3474], ["N", 0.3333, 1.0, 0.3474], ["N", 0.1667, 0.1667, 0.3474], ["N", 0.3333, 0.5, 0.3474], ["N", 0.5, 0.8333, 0.3474], ["N", 0.5, 0.3333, 0.3474], ["N", 0.6667, 0.6667, 0.3474], ["N", 0.8333, 1.0, 0.3474], ["N", 0.6667, 0.1667, 0.3474], ["N", 0.8333, 0.5, 0.3474], ["N", 0.0, 0.8333, 0.3474], ["N", 1.0, 0.3333, 0.3474], ["H", 0.3333, 1.0, 0.3266], ["H", 0.1667, 0.1667, 0.3266], ["H", 0.3333, 0.5, 0.3266], ["H", 0.5, 0.8333, 0.3266], ["H", 0.6667, 0.6667, 0.3266], ["H", 0.6667, 0.1667, 0.3266], ["H", 0.8333, 0.5, 0.3266], ["H", 0.0, 0.8333, 0.3266], ["H", 1.0, 0.3333, 0.3266], ["Ga", 0.0008, 0.5014, 0.0009], ["Ga", 0.165, 0.8321, 0.9986], ["Ga", 0.0008, 0.9982, 0.9999], ["Ga", 0.1658, 0.3318, 0.0023], ["Ga", 0.3321, 0.6634, 0.0004], ["Ga", 0.3368, 0.1626, 0.9991], ["Ga", 0.4978, 0.494, 0.0], ["Ga", 0.6626, 0.8259, 0.0004], ["Ga", 0.5034, 0.9976, 0.9998], ["Ga", 0.6702, 0.3292, 0.0003], ["Ga", 0.8303, 0.6624, 0.0006], ["Ga", 0.8345, 0.164, 0.0011], ["N", 0.1677, 0.6684, 0.013], ["N", 0.3341, 0.996, 0.0122], ["N", 0.1692, 0.1636, 0.0126], ["N", 0.3339, 0.498, 0.0137], ["N", 0.4986, 0.8301, 0.0132], ["N", 0.5013, 0.3288, 0.0126], ["N", 0.6631, 0.6605, 0.0134], ["N", 0.8328, 0.9951, 0.0128], ["N", 0.6676, 0.1628, 0.0137], ["N", 0.8327, 0.4977, 0.0136], ["N", 0.9992, 0.8313, 0.0126], ["N", 0.999, 0.3326, 0.0138], ["Ga", 0.1671, 0.6674, 0.0528], ["Ga", 0.3334, 0.9993, 0.0524], ["Ga", 0.1673, 0.1658, 0.0529], ["Ga", 0.3341, 0.5003, 0.0533], ["Ga", 0.4999, 0.8331, 0.0529], ["Ga", 0.5002, 0.3327, 0.0527], ["Ga", 0.6662, 0.6658, 0.053], ["Ga", 0.8334, 0.9992, 0.0529], ["Ga", 0.6666, 0.1662, 0.0532], ["Ga", 0.8332, 0.4997, 0.0532], ["Ga", 0.0003, 0.8331, 0.0527], ["Ga", 0.9996, 0.3335, 0.0534], ["N", 0.0, 0.5, 0.066], ["N", 0.1667, 0.8333, 0.066], ["N", 0.0, 0.0, 0.066], ["N", 0.1667, 0.3333, 0.066], ["N", 0.3333, 0.6667, 0.066], ["N", 0.3333, 0.1667, 0.066], ["N", 0.5, 0.5, 0.066], ["N", 0.6667, 0.8333, 0.066], ["N", 0.5, 0.0, 0.066], ["N", 0.6667, 0.3333, 0.066], ["N", 0.8333, 0.6667, 0.066], ["N", 0.8333, 0.1667, 0.066], ["Ga", 0.0, 0.5, 0.106], ["Ga", 0.1667, 0.8333, 0.106], ["Ga", 0.0, 0.0, 0.106], ["Ga", 0.1667, 0.3333, 0.106], ["Ga", 0.3333, 0.6667, 0.106], ["Ga", 0.3333, 0.1667, 0.106], ["Ga", 0.5, 0.5, 0.106], ["Ga", 0.6667, 0.8333, 0.106], ["Ga", 0.5, 0.0, 0.106], ["Ga", 0.6667, 0.3333, 0.106], ["Ga", 0.8333, 0.6667, 0.106], ["Ga", 0.8333, 0.1667, 0.106], ["N", 0.1667, 0.6667, 0.119], ["N", 0.3333, 1.0, 0.119], ["N", 0.1667, 0.1667, 0.119], ["N", 0.3333, 0.5, 0.119], ["N", 0.5, 0.8333, 0.119], ["N", 0.5, 0.3333, 0.119], ["N", 0.6667, 0.6667, 0.119], ["N", 0.8333, 1.0, 0.119], ["N", 0.6667, 0.1667, 0.119], ["N", 0.8333, 0.5, 0.119], ["N", 0.0, 0.8333, 0.119], ["N", 1.0, 0.3333, 0.119], ["Ga", 0.1667, 0.6667, 0.159], ["Ga", 0.3333, 1.0, 0.159], ["Ga", 0.1667, 0.1667, 0.159], ["Ga", 0.3333, 0.5, 0.159], ["Ga", 0.5, 0.8333, 0.159], ["Ga", 0.5, 0.3333, 0.159], ["Ga", 0.6667, 0.6667, 0.159], ["Ga", 0.8333, 1.0, 0.159], ["Ga", 0.6667, 0.1667, 0.159], ["Ga", 0.8333, 0.5, 0.159], ["Ga", 0.0, 0.8333, 0.159], ["Ga", 1.0, 0.3333, 0.159], ["N", 0.0, 0.5, 0.172], ["N", 0.1667, 0.8333, 0.172], ["N", 0.0, 0.0, 0.172], ["N", 0.1667, 0.3333, 0.172], ["N", 0.3333, 0.6667, 0.172], ["N", 0.3333, 0.1667, 0.172], ["N", 0.5, 0.5, 0.172], ["N", 0.6667, 0.8333, 0.172], ["N", 0.5, 0.0, 0.172], ["N", 0.6667, 0.3333, 0.172], ["N", 0.8333, 0.6667, 0.172], ["N", 0.8333, 0.1667, 0.172], ["Ga", 0.0, 0.5, 0.2119], ["Ga", 0.1667, 0.8333, 0.2119], ["Ga", 0.0, 0.0, 0.2119], ["Ga", 0.1667, 0.3333, 0.2119], ["Ga", 0.3333, 0.6667, 0.2119], ["Ga", 0.3333, 0.1667, 0.2119], ["Ga", 0.5, 0.5, 0.2119], ["Ga", 0.6667, 0.8333, 0.2119], ["Ga", 0.5, 0.0, 0.2119], ["Ga", 0.6667, 0.3333, 0.2119], ["Ga", 0.8333, 0.6667, 0.2119], ["Ga", 0.8333, 0.1667, 0.2119], ["N", 0.1667, 0.6667, 0.225], ["N", 0.3333, 1.0, 0.225], ["N", 0.1667, 0.1667, 0.225], ["N", 0.3333, 0.5, 0.225], ["N", 0.5, 0.8333, 0.225], ["N", 0.5, 0.3333, 0.225], ["N", 0.6667, 0.6667, 0.225], ["N", 0.8333, 1.0, 0.225], ["N", 0.6667, 0.1667, 0.225], ["N", 0.8333, 0.5, 0.225], ["N", 0.0, 0.8333, 0.225], ["N", 1.0, 0.3333, 0.225], ["H", 0.3333, 1.0, 0.2458], ["H", 0.1667, 0.1667, 0.2458], ["H", 0.3333, 0.5, 0.2458], ["H", 0.5, 0.8333, 0.2458], ["H", 0.6667, 0.6667, 0.2458], ["H", 0.6667, 0.1667, 0.2458], ["H", 0.8333, 0.5, 0.2458], ["H", 0.0, 0.8333, 0.2458], ["H", 1.0, 0.3333, 0.2458], ["O", 0.823, 0.6571, 0.963], ["Zn", 0.9806, 0.8169, 0.9435], ["Zn", 0.5018, 0.8217, 0.9395], ["O", 0.6544, 0.813, 0.9628], ["Zn", 0.5116, 0.6205, 0.879], ["O", 0.8725, 0.4357, 0.7084], ["O", 0.9815, 0.8039, 0.6674], ["O", 0.9292, 0.3362, 0.6606], ["O", 0.683, 0.7442, 0.6615], ["O", 0.3088, 0.0222, 0.6735], ["Zn", 0.5156, 0.323, 0.9427], ["O", 0.1087, 0.1358, 0.6673], ["Zn", 0.4721, 0.7769, 0.8267], ["O", 0.4974, 0.4136, 0.81], ["O", 0.6127, 0.4051, 0.759], ["O", 0.6408, 0.7421, 0.8093], ["O", 0.4979, 0.9987, 0.6094], ["O", 0.8356, 0.6762, 0.6101], ["Zn", 0.2988, 0.1961, 0.683], ["O", 0.7487, 0.2269, 0.8271], ["Zn", 0.746, 0.8146, 0.8412], ["O", 0.8069, 0.5534, 0.8071], ["Zn", 0.4338, 0.8699, 0.7376], ["O", 0.1727, 0.6647, 0.7884], ["O", 0.3509, 0.5474, 0.6714], ["O", 0.4976, 0.78, 0.8656], ["Zn", 0.9062, 0.8832, 0.7417], ["Zn", 0.6085, 0.2296, 0.7463], ["O", 0.3478, 0.4412, 0.8655], ["Zn", 0.1144, 0.761, 0.7429], ["Zn", 0.3401, 0.7652, 0.8843], ["Zn", 0.4673, 0.4813, 0.6879], ["O", 0.0047, 0.0004, 0.6108], ["O", 0.8367, 0.8161, 0.918], ["Zn", 0.8383, 0.0021, 0.624], ["O", 0.3415, 0.1547, 0.9603], ["O", 0.042, 0.3364, 0.867], ["Hf", 0.9999, 0.4858, 0.8902], ["Zn", 0.4153, 0.3522, 0.7513], ["Zn", 0.8311, 0.2276, 0.7923], ["O", 0.5837, 0.2725, 0.7071], ["Zn", 0.8324, 0.4993, 0.9437], ["O", 0.7928, 0.4895, 0.6619], ["Zn", 0.0014, 0.3469, 0.9472], ["O", 0.0038, 0.5116, 0.9633], ["Zn", 0.8339, 0.5055, 0.6242], ["O", 0.1615, 0.3316, 0.9646], ["O", 0.3331, 0.581, 0.816], ["Zn", 0.8216, 0.9725, 0.9471], ["O", 0.6727, 0.3402, 0.6076], ["O", 0.6799, 0.3178, 0.9626], ["O", 0.9889, 0.2272, 0.808], ["Zn", 0.0073, 0.8356, 0.6286], ["Hf", 0.3252, 0.4908, 0.9392], ["O", 0.0798, 0.9175, 0.7223], ["Zn", 0.7837, 0.6531, 0.6763], ["Zn", 0.9056, 0.1771, 0.8443], ["O", 0.6927, 0.9909, 0.9191], ["Zn", 0.2153, 0.4998, 0.8462], ["Zn", 0.6614, 0.6529, 0.9402], ["Zn", 0.9886, 0.5261, 0.677], ["O", 0.3341, 0.6626, 0.6107], ["O", 0.5247, 0.7835, 0.7149], ["O", 0.2126, 0.1984, 0.7605], ["Zn", 0.3356, 0.7, 0.6855], ["Zn", 0.6634, 0.6763, 0.6254], ["O", 0.4897, 0.6411, 0.9185], ["O", 0.6655, 0.8431, 0.6083], ["O", 0.0039, 0.5095, 0.6095], ["O", 0.994, 0.2503, 0.7155], ["O", 0.6658, 0.4802, 0.9181], ["Zn", 0.3475, 0.4825, 0.6353], ["O", 0.3343, 0.1603, 0.6118], ["Zn", 0.9774, 0.2029, 0.6776], ["Zn", 0.5475, 0.1158, 0.8349], ["Zn", 0.0024, 0.3408, 0.6252], ["Zn", 0.2849, 0.87, 0.7974], ["Zn", 0.1612, 0.8345, 0.6866], ["Zn", 0.1768, 0.6743, 0.6265], ["Zn", 0.352, 0.99, 0.9422], ["Hf", 0.6642, 0.8961, 0.6829], ["O", 0.8562, 0.319, 0.9173], ["O", 0.4319, 0.9339, 0.8222], ["O", 0.1687, 0.6216, 0.868], ["Hf", 0.7278, 0.2782, 0.6829], ["O", 0.006, 0.005, 0.9608], ["Zn", 0.7632, 0.5141, 0.7303], ["O", 0.8393, 0.1736, 0.6076], ["O", 0.3265, 0.6498, 0.9627], ["Zn", 0.5186, 0.3251, 0.6303], ["O", 0.5507, 0.2756, 0.8536], ["O", 0.4857, 0.8647, 0.6635], ["Hf", 0.311, 0.5995, 0.777], ["O", 0.5078, 0.5071, 0.6105], ["O", 0.1737, 0.8411, 0.612], ["O", 0.8128, 0.0475, 0.659], ["O", 0.1549, 0.4819, 0.9183], ["O", 0.159, 0.456, 0.7526], ["O", 0.5197, 0.0034, 0.9619], ["O", 0.5818, 0.1891, 0.653], ["Hf", 0.6849, 0.1576, 0.9358], ["Zn", 0.6755, 0.1655, 0.623], ["O", 0.2711, 0.3014, 0.9187], ["Zn", 0.1814, 0.328, 0.8888], ["O", 0.3373, 0.8275, 0.9203], ["O", 0.3396, 0.3258, 0.7137], ["O", 0.4732, 0.8022, 0.7713], ["Zn", 0.9952, 0.9625, 0.6883], ["Zn", 0.7501, 0.4075, 0.8347], ["O", 0.8366, 0.9918, 0.8579], ["Zn", 0.495, 0.8298, 0.6262], ["Zn", 0.974, 0.418, 0.7398], ["Zn", 0.8214, 0.1048, 0.7319], ["O", 0.7449, 0.7252, 0.7586], ["O", 0.8306, 0.9314, 0.7087], ["O", 0.1593, 0.8403, 0.96], ["Zn", 0.0515, 0.1544, 0.7811], ["O", 0.8609, 0.015, 0.7641], ["Zn", 0.4464, 0.3714, 0.8458], ["O", 0.1587, 0.6753, 0.6651], ["Zn", 0.7674, 0.9093, 0.8925], ["O", 0.4596, 0.5435, 0.7625], ["O", 0.8282, 0.466, 0.8712], ["O", 0.7018, 0.6743, 0.8685], ["Zn", 0.3713, 0.0259, 0.6354], ["O", 0.4298, 0.0503, 0.7406], ["O", 0.1694, 0.3349, 0.6126], ["O", 0.4807, 0.4747, 0.962], ["O", 0.9832, 0.6315, 0.9144], ["Zn", 0.1642, 0.6756, 0.9411], ["Zn", 0.177, 0.1691, 0.6296], ["O", 0.1623, 0.8921, 0.7747], ["O", 0.6791, 0.0871, 0.7016], ["O", 0.6536, 0.5728, 0.7071], ["Hf", 0.6395, 0.5581, 0.7888], ["Zn", 0.6809, 0.8579, 0.7767], ["Zn", 0.6335, 0.3335, 0.89], ["Zn", 0.1771, 0.1684, 0.9478], ["Zn", 0.5876, 0.6682, 0.7322], ["Zn", 0.4596, 0.0676, 0.6997], ["O", 0.2564, 0.7773, 0.7159], ["O", 0.4057, 0.345, 0.6563], ["O", 0.8421, 0.1623, 0.9631], ["O", 0.7884, 0.2448, 0.7562], ["Zn", 0.8137, 0.6367, 0.8935], ["O", 0.9429, 0.5883, 0.7509], ["Zn", 0.241, 0.0436, 0.749], ["Zn", 0.9819, 0.6158, 0.7899], ["Zn", 0.1751, 0.315, 0.7303], ["O", 0.5357, 0.1775, 0.9164]]}, "structure_after_r2scan": {"lattice_angstrom": [[9.567, 5.524, 0.0], [-9.567, 5.524, 0.0], [0.0, 0.0, 49.016]], "sites_fractional": [["Ga", 0.0007, 0.5047, 0.5714], ["Ga", 0.1686, 0.8379, 0.5738], ["Ga", 0.0011, 0.0021, 0.5727], ["Ga", 0.1682, 0.3364, 0.5738], ["Ga", 0.3332, 0.6667, 0.5727], ["Ga", 0.3335, 0.1666, 0.5741], ["Ga", 0.5001, 0.5019, 0.573], ["Ga", 0.6656, 0.8368, 0.5706], ["Ga", 0.498, 0.0015, 0.5718], ["Ga", 0.6659, 0.3361, 0.5706], ["Ga", 0.8335, 0.6711, 0.572], ["Ga", 0.8344, 0.1706, 0.57], ["N", 0.1685, 0.6714, 0.5596], ["N", 0.3324, 0.0023, 0.5594], ["N", 0.1678, 0.1696, 0.5604], ["N", 0.3332, 0.5006, 0.5597], ["N", 0.4976, 0.8345, 0.5589], ["N", 0.4971, 0.3341, 0.5595], ["N", 0.6662, 0.6687, 0.5591], ["N", 0.8356, 0.0027, 0.5588], ["N", 0.6655, 0.168, 0.5585], ["N", 0.834, 0.5044, 0.5589], ["N", 0.0019, 0.8365, 0.5597], ["N", 0.0038, 0.3385, 0.5592], ["Ga", 0.1675, 0.668, 0.5198], ["Ga", 0.3329, 0.0004, 0.5197], ["Ga", 0.1673, 0.1674, 0.5202], ["Ga", 0.3332, 0.4999, 0.5199], ["Ga", 0.4992, 0.8333, 0.5193], ["Ga", 0.4988, 0.3332, 0.5197], ["Ga", 0.6664, 0.6663, 0.5194], ["Ga", 0.8341, 0.0001, 0.5191], ["Ga", 0.666, 0.1664, 0.519], ["Ga", 0.8337, 0.5009, 0.5192], ["Ga", 0.0007, 0.8338, 0.5198], ["Ga", 0.0016, 0.3345, 0.5194], ["N", 0.0, 0.5, 0.5064], ["N", 0.1667, 0.8333, 0.5064], ["N", 0.0, 0.0, 0.5064], ["N", 0.1667, 0.3333, 0.5064], ["N", 0.3333, 0.6667, 0.5064], ["N", 0.3333, 0.1667, 0.5064], ["N", 0.5, 0.5, 0.5064], ["N", 0.6667, 0.8333, 0.5064], ["N", 0.5, 0.0, 0.5064], ["N", 0.6667, 0.3333, 0.5064], ["N", 0.8333, 0.6667, 0.5064], ["N", 0.8333, 0.1667, 0.5064], ["Ga", 0.0, 0.5, 0.4664], ["Ga", 0.1667, 0.8333, 0.4664], ["Ga", 0.0, 0.0, 0.4664], ["Ga", 0.1667, 0.3333, 0.4664], ["Ga", 0.3333, 0.6667, 0.4664], ["Ga", 0.3333, 0.1667, 0.4664], ["Ga", 0.5, 0.5, 0.4664], ["Ga", 0.6667, 0.8333, 0.4664], ["Ga", 0.5, 0.0, 0.4664], ["Ga", 0.6667, 0.3333, 0.4664], ["Ga", 0.8333, 0.6667, 0.4664], ["Ga", 0.8333, 0.1667, 0.4664], ["N", 0.1667, 0.6667, 0.4534], ["N", 0.3333, 1.0, 0.4534], ["N", 0.1667, 0.1667, 0.4534], ["N", 0.3333, 0.5, 0.4534], ["N", 0.5, 0.8333, 0.4534], ["N", 0.5, 0.3333, 0.4534], ["N", 0.6667, 0.6667, 0.4534], ["N", 0.8333, 1.0, 0.4534], ["N", 0.6667, 0.1667, 0.4534], ["N", 0.8333, 0.5, 0.4534], ["N", 0.0, 0.8333, 0.4534], ["N", 1.0, 0.3333, 0.4534], ["Ga", 0.1667, 0.6667, 0.4135], ["Ga", 0.3333, 1.0, 0.4135], ["Ga", 0.1667, 0.1667, 0.4135], ["Ga", 0.3333, 0.5, 0.4135], ["Ga", 0.5, 0.8333, 0.4135], ["Ga", 0.5, 0.3333, 0.4135], ["Ga", 0.6667, 0.6667, 0.4135], ["Ga", 0.8333, 1.0, 0.4135], ["Ga", 0.6667, 0.1667, 0.4135], ["Ga", 0.8333, 0.5, 0.4135], ["Ga", 0.0, 0.8333, 0.4135], ["Ga", 1.0, 0.3333, 0.4135], ["N", 0.0, 0.5, 0.4004], ["N", 0.1667, 0.8333, 0.4004], ["N", 0.0, 0.0, 0.4004], ["N", 0.1667, 0.3333, 0.4004], ["N", 0.3333, 0.6667, 0.4004], ["N", 0.3333, 0.1667, 0.4004], ["N", 0.5, 0.5, 0.4004], ["N", 0.6667, 0.8333, 0.4004], ["N", 0.5, 0.0, 0.4004], ["N", 0.6667, 0.3333, 0.4004], ["N", 0.8333, 0.6667, 0.4004], ["N", 0.8333, 0.1667, 0.4004], ["Ga", 0.0, 0.5, 0.3605], ["Ga", 0.1667, 0.8333, 0.3605], ["Ga", 0.0, 0.0, 0.3605], ["Ga", 0.1667, 0.3333, 0.3605], ["Ga", 0.3333, 0.6667, 0.3605], ["Ga", 0.3333, 0.1667, 0.3605], ["Ga", 0.5, 0.5, 0.3605], ["Ga", 0.6667, 0.8333, 0.3605], ["Ga", 0.5, 0.0, 0.3605], ["Ga", 0.6667, 0.3333, 0.3605], ["Ga", 0.8333, 0.6667, 0.3605], ["Ga", 0.8333, 0.1667, 0.3605], ["N", 0.1667, 0.6667, 0.3474], ["N", 0.3333, 1.0, 0.3474], ["N", 0.1667, 0.1667, 0.3474], ["N", 0.3333, 0.5, 0.3474], ["N", 0.5, 0.8333, 0.3474], ["N", 0.5, 0.3333, 0.3474], ["N", 0.6667, 0.6667, 0.3474], ["N", 0.8333, 1.0, 0.3474], ["N", 0.6667, 0.1667, 0.3474], ["N", 0.8333, 0.5, 0.3474], ["N", 0.0, 0.8333, 0.3474], ["N", 1.0, 0.3333, 0.3474], ["H", 0.3333, 1.0, 0.3266], ["H", 0.1667, 0.1667, 0.3266], ["H", 0.3333, 0.5, 0.3266], ["H", 0.5, 0.8333, 0.3266], ["H", 0.6667, 0.6667, 0.3266], ["H", 0.6667, 0.1667, 0.3266], ["H", 0.8333, 0.5, 0.3266], ["H", 0.0, 0.8333, 0.3266], ["H", 1.0, 0.3333, 0.3266], ["Ga", 0.0005, 0.5017, 0.0008], ["Ga", 0.1649, 0.8325, 0.9987], ["Ga", 0.0007, 0.9988, 0.9997], ["Ga", 0.1657, 0.3327, 0.0021], ["Ga", 0.332, 0.6638, 0.0003], ["Ga", 0.3368, 0.1632, 0.999], ["Ga", 0.4971, 0.4943, 0.9999], ["Ga", 0.6624, 0.8266, 0.0002], ["Ga", 0.5038, 0.9984, 0.9997], ["Ga", 0.6704, 0.3297, 0.0002], ["Ga", 0.8299, 0.6628, 0.0006], ["Ga", 0.8343, 0.1643, 0.0006], ["N", 0.1677, 0.6687, 0.013], ["N", 0.3344, 0.9968, 0.0122], ["N", 0.1693, 0.1644, 0.0126], ["N", 0.3339, 0.4986, 0.0138], ["N", 0.4986, 0.8307, 0.0131], ["N", 0.5015, 0.3294, 0.0125], ["N", 0.6627, 0.661, 0.0134], ["N", 0.8327, 0.9957, 0.0127], ["N", 0.6681, 0.1633, 0.0136], ["N", 0.8327, 0.4982, 0.0137], ["N", 0.9991, 0.8319, 0.0127], ["N", 0.9987, 0.3327, 0.0137], ["Ga", 0.167, 0.6675, 0.0528], ["Ga", 0.3335, 0.9994, 0.0523], ["Ga", 0.1673, 0.166, 0.0527], ["Ga", 0.334, 0.5004, 0.0532], ["Ga", 0.4998, 0.8332, 0.0528], ["Ga", 0.5002, 0.3328, 0.0525], ["Ga", 0.666, 0.6658, 0.0529], ["Ga", 0.8333, 0.9993, 0.0527], ["Ga", 0.6667, 0.1662, 0.0531], ["Ga", 0.8331, 0.4997, 0.0531], ["Ga", 0.0002, 0.8332, 0.0526], ["Ga", 0.9995, 0.3334, 0.0532], ["N", 0.0, 0.5, 0.066], ["N", 0.1667, 0.8333, 0.066], ["N", 0.0, 0.0, 0.066], ["N", 0.1667, 0.3333, 0.066], ["N", 0.3333, 0.6667, 0.066], ["N", 0.3333, 0.1667, 0.066], ["N", 0.5, 0.5, 0.066], ["N", 0.6667, 0.8333, 0.066], ["N", 0.5, 0.0, 0.066], ["N", 0.6667, 0.3333, 0.066], ["N", 0.8333, 0.6667, 0.066], ["N", 0.8333, 0.1667, 0.066], ["Ga", 0.0, 0.5, 0.106], ["Ga", 0.1667, 0.8333, 0.106], ["Ga", 0.0, 0.0, 0.106], ["Ga", 0.1667, 0.3333, 0.106], ["Ga", 0.3333, 0.6667, 0.106], ["Ga", 0.3333, 0.1667, 0.106], ["Ga", 0.5, 0.5, 0.106], ["Ga", 0.6667, 0.8333, 0.106], ["Ga", 0.5, 0.0, 0.106], ["Ga", 0.6667, 0.3333, 0.106], ["Ga", 0.8333, 0.6667, 0.106], ["Ga", 0.8333, 0.1667, 0.106], ["N", 0.1667, 0.6667, 0.119], ["N", 0.3333, 1.0, 0.119], ["N", 0.1667, 0.1667, 0.119], ["N", 0.3333, 0.5, 0.119], ["N", 0.5, 0.8333, 0.119], ["N", 0.5, 0.3333, 0.119], ["N", 0.6667, 0.6667, 0.119], ["N", 0.8333, 1.0, 0.119], ["N", 0.6667, 0.1667, 0.119], ["N", 0.8333, 0.5, 0.119], ["N", 0.0, 0.8333, 0.119], ["N", 1.0, 0.3333, 0.119], ["Ga", 0.1667, 0.6667, 0.159], ["Ga", 0.3333, 1.0, 0.159], ["Ga", 0.1667, 0.1667, 0.159], ["Ga", 0.3333, 0.5, 0.159], ["Ga", 0.5, 0.8333, 0.159], ["Ga", 0.5, 0.3333, 0.159], ["Ga", 0.6667, 0.6667, 0.159], ["Ga", 0.8333, 1.0, 0.159], ["Ga", 0.6667, 0.1667, 0.159], ["Ga", 0.8333, 0.5, 0.159], ["Ga", 0.0, 0.8333, 0.159], ["Ga", 1.0, 0.3333, 0.159], ["N", 0.0, 0.5, 0.172], ["N", 0.1667, 0.8333, 0.172], ["N", 0.0, 0.0, 0.172], ["N", 0.1667, 0.3333, 0.172], ["N", 0.3333, 0.6667, 0.172], ["N", 0.3333, 0.1667, 0.172], ["N", 0.5, 0.5, 0.172], ["N", 0.6667, 0.8333, 0.172], ["N", 0.5, 0.0, 0.172], ["N", 0.6667, 0.3333, 0.172], ["N", 0.8333, 0.6667, 0.172], ["N", 0.8333, 0.1667, 0.172], ["Ga", 0.0, 0.5, 0.2119], ["Ga", 0.1667, 0.8333, 0.2119], ["Ga", 0.0, 0.0, 0.2119], ["Ga", 0.1667, 0.3333, 0.2119], ["Ga", 0.3333, 0.6667, 0.2119], ["Ga", 0.3333, 0.1667, 0.2119], ["Ga", 0.5, 0.5, 0.2119], ["Ga", 0.6667, 0.8333, 0.2119], ["Ga", 0.5, 0.0, 0.2119], ["Ga", 0.6667, 0.3333, 0.2119], ["Ga", 0.8333, 0.6667, 0.2119], ["Ga", 0.8333, 0.1667, 0.2119], ["N", 0.1667, 0.6667, 0.225], ["N", 0.3333, 1.0, 0.225], ["N", 0.1667, 0.1667, 0.225], ["N", 0.3333, 0.5, 0.225], ["N", 0.5, 0.8333, 0.225], ["N", 0.5, 0.3333, 0.225], ["N", 0.6667, 0.6667, 0.225], ["N", 0.8333, 1.0, 0.225], ["N", 0.6667, 0.1667, 0.225], ["N", 0.8333, 0.5, 0.225], ["N", 0.0, 0.8333, 0.225], ["N", 1.0, 0.3333, 0.225], ["H", 0.3333, 1.0, 0.2458], ["H", 0.1667, 0.1667, 0.2458], ["H", 0.3333, 0.5, 0.2458], ["H", 0.5, 0.8333, 0.2458], ["H", 0.6667, 0.6667, 0.2458], ["H", 0.6667, 0.1667, 0.2458], ["H", 0.8333, 0.5, 0.2458], ["H", 0.0, 0.8333, 0.2458], ["H", 1.0, 0.3333, 0.2458], ["O", 0.8211, 0.6565, 0.9633], ["Zn", 0.9814, 0.8134, 0.9431], ["Zn", 0.503, 0.8237, 0.9385], ["O", 0.6532, 0.8134, 0.9627], ["Zn", 0.5028, 0.6257, 0.8786], ["O", 0.8614, 0.4443, 0.7081], ["O", 0.9726, 0.8079, 0.6679], ["O", 0.9178, 0.3419, 0.6603], ["O", 0.6734, 0.7522, 0.6612], ["O", 0.2989, 0.0282, 0.6742], ["Zn", 0.5157, 0.324, 0.9429], ["O", 0.0912, 0.136, 0.6669], ["Zn", 0.4602, 0.779, 0.8265], ["O", 0.4826, 0.4184, 0.8101], ["O", 0.5949, 0.4111, 0.759], ["O", 0.6251, 0.7492, 0.8094], ["O", 0.4986, 0.0019, 0.6096], ["O", 0.8323, 0.6781, 0.6102], ["Zn", 0.282, 0.1987, 0.6832], ["O", 0.7382, 0.2339, 0.8274], ["Zn", 0.7366, 0.8293, 0.8401], ["O", 0.7912, 0.5624, 0.8077], ["Zn", 0.4107, 0.8716, 0.7375], ["O", 0.1528, 0.6596, 0.7912], ["O", 0.3431, 0.5532, 0.671], ["O", 0.4889, 0.7847, 0.8653], ["Zn", 0.882, 0.8899, 0.7419], ["Zn", 0.5909, 0.236, 0.7469], ["O", 0.3399, 0.4471, 0.866], ["Zn", 0.0906, 0.7675, 0.7414], ["Zn", 0.3338, 0.772, 0.8841], ["Zn", 0.4547, 0.4821, 0.6878], ["O", 0.0003, 0.0014, 0.6111], ["O", 0.8389, 0.8204, 0.919], ["Zn", 0.8361, 0.0049, 0.6247], ["O", 0.341, 0.1559, 0.9602], ["O", 0.034, 0.3434, 0.867], ["Hf", 0.9938, 0.4915, 0.8901], ["Zn", 0.3961, 0.3559, 0.7515], ["Zn", 0.8172, 0.2336, 0.792], ["O", 0.5733, 0.2814, 0.7072], ["Zn", 0.8309, 0.4999, 0.9437], ["O", 0.7773, 0.4933, 0.6616], ["Zn", 0.0006, 0.3473, 0.9468], ["O", 0.0027, 0.5113, 0.9634], ["Zn", 0.8297, 0.506, 0.6245], ["O", 0.1607, 0.3333, 0.9646], ["O", 0.3219, 0.5814, 0.8162], ["Zn", 0.8224, 0.9701, 0.9461], ["O", 0.6701, 0.34, 0.608], ["O", 0.6799, 0.319, 0.9626], ["O", 0.9773, 0.2374, 0.8078], ["Zn", 0.0041, 0.8364, 0.6289], ["Hf", 0.3233, 0.4922, 0.9387], ["O", 0.0573, 0.9238, 0.724], ["Zn", 0.772, 0.6586, 0.6765], ["Zn", 0.8947, 0.1849, 0.844], ["O", 0.6917, 0.9903, 0.9185], ["Zn", 0.2043, 0.5043, 0.8463], ["Zn", 0.6602, 0.6538, 0.9402], ["Zn", 0.9786, 0.531, 0.6769], ["O", 0.3316, 0.6625, 0.6106], ["O", 0.5063, 0.7891, 0.7146], ["O", 0.1959, 0.2017, 0.7607], ["Zn", 0.323, 0.7029, 0.6853], ["Zn", 0.6607, 0.6794, 0.6255], ["O", 0.4888, 0.6434, 0.9187], ["O", 0.6635, 0.8453, 0.6082], ["O", 0.0005, 0.5115, 0.6095], ["O", 0.9759, 0.2507, 0.7148], ["O", 0.6629, 0.4836, 0.9183], ["Zn", 0.3423, 0.4855, 0.6351], ["O", 0.3312, 0.1609, 0.6121], ["Zn", 0.9568, 0.2003, 0.6773], ["Zn", 0.5376, 0.1202, 0.8348], ["Zn", 0.9989, 0.3439, 0.6256], ["Zn", 0.2766, 0.8667, 0.7969], ["Zn", 0.1531, 0.8373, 0.685], ["Zn", 0.1748, 0.6759, 0.6261], ["Zn", 0.3514, 0.9915, 0.9423], ["Hf", 0.6473, 0.9006, 0.6828], ["O", 0.8547, 0.3227, 0.9172], ["O", 0.4227, 0.9382, 0.8225], ["O", 0.1609, 0.6289, 0.8683], ["Hf", 0.7159, 0.2867, 0.6828], ["O", 0.0065, 0.0051, 0.9609], ["Zn", 0.7458, 0.5171, 0.7301], ["O", 0.8393, 0.1771, 0.6075], ["O", 0.325, 0.6487, 0.9628], ["Zn", 0.514, 0.328, 0.6307], ["O", 0.5413, 0.2813, 0.8537], ["O", 0.4684, 0.869, 0.6627], ["Hf", 0.2888, 0.5975, 0.7776], ["O", 0.5057, 0.5084, 0.6107], ["O", 0.1683, 0.8405, 0.6119], ["O", 0.786, 0.055, 0.6574], ["O", 0.1526, 0.4872, 0.9182], ["O", 0.1374, 0.4543, 0.753], ["O", 0.5211, 0.0062, 0.9618], ["O", 0.5716, 0.1924, 0.6527], ["Hf", 0.6849, 0.1572, 0.9351], ["Zn", 0.6761, 0.1649, 0.6246], ["O", 0.2624, 0.3011, 0.9183], ["Zn", 0.1731, 0.3333, 0.8888], ["O", 0.3371, 0.831, 0.9207], ["O", 0.3226, 0.329, 0.7135], ["O", 0.4459, 0.8031, 0.7715], ["Zn", 0.9835, 0.9649, 0.6892], ["Zn", 0.7392, 0.4146, 0.8346], ["O", 0.8349, 0.0024, 0.858], ["Zn", 0.4929, 0.8315, 0.6261], ["Zn", 0.9569, 0.4266, 0.7404], ["Zn", 0.8022, 0.1127, 0.7319], ["O", 0.7221, 0.7314, 0.7586], ["O", 0.8143, 0.9384, 0.7077], ["O", 0.1595, 0.84, 0.9604], ["Zn", 0.0333, 0.1626, 0.7802], ["O", 0.8368, 0.0215, 0.7643], ["Zn", 0.4317, 0.3719, 0.8457], ["O", 0.1481, 0.6766, 0.6644], ["Zn", 0.7626, 0.9015, 0.8916], ["O", 0.4399, 0.5468, 0.7624], ["O", 0.8213, 0.4755, 0.8715], ["O", 0.7025, 0.7019, 0.8706], ["Zn", 0.3771, 0.0323, 0.6371], ["O", 0.4127, 0.0559, 0.7409], ["O", 0.1653, 0.3367, 0.6126], ["O", 0.4767, 0.4735, 0.962], ["O", 0.9815, 0.6366, 0.9154], ["Zn", 0.1647, 0.6759, 0.9411], ["Zn", 0.1743, 0.1718, 0.63], ["O", 0.15, 0.8884, 0.7749], ["O", 0.6605, 0.0914, 0.7014], ["O", 0.6393, 0.5791, 0.7069], ["Hf", 0.6235, 0.5636, 0.7889], ["Zn", 0.6559, 0.8607, 0.7761], ["Zn", 0.6263, 0.3364, 0.8897], ["Zn", 0.1753, 0.1695, 0.9477], ["Zn", 0.5655, 0.6692, 0.7318], ["Zn", 0.4492, 0.0758, 0.7007], ["O", 0.2351, 0.779, 0.7155], ["O", 0.3933, 0.3449, 0.656], ["O", 0.8415, 0.1625, 0.9627], ["O", 0.7715, 0.2529, 0.7563], ["Zn", 0.8069, 0.6401, 0.893], ["O", 0.9244, 0.5949, 0.7513], ["Zn", 0.2224, 0.0454, 0.7504], ["Zn", 0.9682, 0.6291, 0.79], ["Zn", 0.1569, 0.3184, 0.7295], ["O", 0.536, 0.1803, 0.9163]]}, "definitions": "The barrier for holes is the channel's valence edge less the insulator's, and that for electrons is the insulator's conduction edge less the channel's. By our own rule, the glass's valence edge passes over one filled level for every 20 anions, which in oxides usually puts it 0.2 to 0.7 eV under the highest, and with nitrogen can put it further. Its conduction edge passes over up to as many empty levels that are spread over fewer than ten atoms.", "run_times": ["r²SCAN and HSE06 on the channel's crystal (4 atoms): 11 s on 16 vCPUs (Intel Xeon).", "melt, quench and vibrations of the glass with PET-MAD, 6 runs (134 atoms): 1,139 to 3,505 s each on 4 vCPUs (AMD EPYC, Intel Xeon).", "r²SCAN relaxation of the glass in the DFT code, 6 runs (134 atoms): 157 to 312 s each on 16 vCPUs (AMD EPYC, Intel Xeon).", "levels of the glass in the DFT code, once with HSE06 and twice with dielectric-dependent PBE0, 6 runs (134 atoms): 590 to 1,061 s each on 16 vCPUs (AMD EPYC, Intel Xeon).", "melt and quench of the insulator on the channel with PET-MAD, 10 runs (318 atoms): 1,080 to 5,037 s each on 16 vCPUs (AMD EPYC, Intel Xeon).", "r²SCAN relaxation of the stack in the DFT code, 10 runs (408 atoms): 407 to 1,133 s each on 16 vCPUs (AMD EPYC, Intel Xeon)."]}